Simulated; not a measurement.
{"defect": "a dangling bond on O, backed by one Si", "passivant": "F in place of the O", "place": "1.5 Å into the amorphous SiO₂ from interface 1, monolayer MoS₂ under amorphous SiO₂", "stack": "amorphous SiO₂ on monolayer MoS₂", "series": ["one dangling bond's passivants (at H177, a dangling bond on O, backed by one Si) in a stack of amorphous SiO₂ on monolayer MoS₂, by the passivant", "F in place of the O on the dangling bonds in a stack of amorphous SiO₂ on monolayer MoS₂"], "model": "The clean cell has 183 atoms and is 12.7 × 11.0 Å in the plane. It repeats 6 Å of monolayer MoS₂ and 16 Å of amorphous SiO₂, with no vacuum. The periodic stack alternates unstrained monolayer MoS₂ with amorphous SiO₂, whose outermost O atoms are 14 Å apart, across van der Waals gaps. The oxide's faces have 2.9 hydroxyl groups per nm². The oxide was melted and quenched alone, between flat walls, on the learned potential NEP89, and then annealed on the learned potential PET-MAD, while a restraint kept the film from polarising along the normal. This one was chosen from 8 that r²SCAN+rVV10 relaxed, by their energies, gaps, built-in fields and odd coordinations. r²SCAN+rVV10 aged it by keeping whichever of 84 local disturbances lowered it, and relaxed its atoms and its period. It is one model of many possible local structures.", "method": "Plane-wave PAW DFT in our DFT code, with waves that fade out about a cutoff of 510 eV and end at 561, the one k-point (¼, ¼, ¼) and 0.01 eV of Gaussian smearing. The meta-GGA r²SCAN and the screened hybrid HSE06 each relaxed all the atoms, at a fixed lattice. In this stack r²SCAN has rVV10 and HSE06 has D3(BJ), and the others have no dispersion. In the model that corrects for periodic images, the sheet has its bulk crystal's permittivities over one layer's spacing, and a further 0.6 Å of vacuum, with smoothed edges, parts it from the insulator on each side. That width was fitted to the far atoms' potentials in 58 charged states of such stacks with glasses, and in five with h-BN. The learned potential PET-MAD, which knows no charge, relaxed 10 starts of the bare defect and 12 with the passivant, and proposed their forms. Rough neutral single points, and then the relaxed states' orbitals, suggested which charges could be stable with the Fermi level between about -1.6 and 3.7 eV on HSE06's scale below. No charge past ±4 was tried, nor past ±2 in a cell that differs from the clean one only by an O atom or an added H. r²SCAN relaxed the likeliest forms, and any that were built by rule, with the charge 0 or −1 when bare and 0 with the passivant. For the bare neutral, HSE06 also had three starts with the O pushed 0.45 Å aside. HSE06 relaxed the lowest of them, and further starts. Each charge's lowest state was then solved again with a free spin and a search for lower electronic states. A charge counts only if it stays at the defect, and its periodic images are removed by this study's own solution of Komsa and Pasquarello's model for layered dielectrics. The single points are only of the charges that HSE06 holds. So small a cell can't show a shallow level. A layer's band edges are calculated apart, in the same functional on a k-mesh, and lined up by the potential at its inner atoms. They are the bulk material's, and lack a thin layer's confinement, though a monolayer's are those of the lone sheet. A crystal's have r²SCAN's shift from spin–orbit coupling, which nothing else has, and a glass's lie in the tails of its bands. No energy has vibrations or temperature.", "known_errors": "Against 10 measured activation energies of H₂'s reaction with dangling bonds and of the H's loss, with zero-point terms, HSE06 was 0.35 eV off on average (16% of their size). That missed our marks, but beat predicting no change between like cases. The others' mean misses were: HISS 0.36 eV (17%), r²SCAN 0.39 eV (18%). At the Si and Ge of a channel, its barriers counted from H₂ in the gas were on average 0.33 eV too low (21%), and its energies to free an H atom 0.48 eV too high (18%). Some of the measured barriers count from H₂ dissolved in the oxide, which could move that first error by 0.1 eV (6%) either way. Those are all in Si, SiGe, SiC or SiO₂, and no other material's, passivant's or step's energy was checked. r²SCAN's anharmonic X–H stretches were on average 2.6% from 12 measured ones, some of them on free surfaces. That failed our check, as it did no better between like cases than predicting no change. Against 10 measured levels of dangling bonds at Si and SiC under SiO₂, HSE06 was 0.58 eV off on average (28% of the gap). That failed our check, as it did no better between like cases than predicting no change. On Si its +1/0 levels were on average 0.31 eV too low (28%), and its 0/−1 levels 0.13 eV too high (12%). On SiC those of a C adatom over a second-layer C, which may not be the measured centre, were 2.01 eV too high (62%). Against 46 measured levels of main-group defects in bulk crystals, placed in the middle of such stacks' channels, HSE06 gave a value for 43, and was 0.13 eV off on average (7% of the gap). That missed our marks, but beat predicting no change between like cases. Against 24 measured levels of transition metals placed likewise, HSE06 was 0.18 eV off on average (13% of the gap). That passed our check. Against 9 measured levels in insulators, which are less surely assigned, HSE06 gave a value for 7, and was 0.54 eV off on average (8% of the insulator's calculated gap), mostly too low. That missed our marks, but beat predicting no change between like cases. Against 36 measured valence offsets at insulators, HSE06 was 0.73 eV off on average (36% of their size), mostly too low. That missed our marks, but beat predicting no change between like cases. HSE06's isotropic hyperfine couplings were a median of 22% from 9 measured ones. That missed our marks, but beat predicting no change between like cases. This stack's HSE06 barrier for holes from MoS₂ into amorphous SiO₂, as a mean over its interfaces, is 1.17 eV (30%) under one laboratory's measurement. A 4×4 k-mesh moved r²SCAN's formation energies of seven defects by up to 0.03 eV (about 1%) in a stack on Si that is 12 Å wide, and a Si vacancy's by 0.18 eV (about 5%) in one of 11 Å. The search for forms had one round unless the method says two, and it can miss a lower one, above all in a glass. After one round, a harder search put some charge over 0.1 eV lower in r²SCAN in 18 of 70 random defects, by 0.55 eV on average (19% of those formation energies) and up to 1.3. After two, a third round did so in 8 of 50 others, by 0.47 eV on average (23% of those formation energies) and up to 1.0. A state with fewer than two unpaired electrons had our DFT code's light search for lower electronic states, and its standard one lowered none of 180 such states. In 139 defects, VASP's r²SCAN levels on the same structures differed by 0.02 eV on average (0.8% of the first layer's HSE06 gap). In 73 cases drawn at random, a wider search from another seed found a passivated form over 0.1 eV lower in r²SCAN for 21, by up to 3.44 eV (74% of its binding energy). In 69 cases, VASP's r²SCAN binding energy on the same structures differed by 0.03 eV on average (0.5%).", "notes": ["Bare: None of the other charges that were tried gave HSE06 a deep level in that range. This cell can't show a shallow level.", "Bare: The defect may have further levels in its own layer's wider gap, since a charge whose orbital lies in the bands of monolayer MoS₂ can't be kept on it here.", "With the passivant: No other charge was run, as no form had an orbital at the defect that could take one in that range. This cell can't show a shallow level.", "With the passivant: The defect may have further levels in its own layer's wider gap, since a charge whose orbital lies in the bands of monolayer MoS₂ can't be kept on it here."], "conventions": "Edges, levels and orbitals count from each functional's own valence edge of monolayer MoS₂, where that layer comes nearest to the bare defect. A built-in field makes that edge vary with depth, which moves any energy that changes the charge. A binding energy is what it takes to remove the passivant, and a reaction energy is negative where passivation gives energy off. An energy at an edge or at mid-gap has the Fermi level there in monolayer MoS₂, and each defect in its lowest held charge. Atoms keep their numbers in the clean stack, added ones follow those, and z runs across the layers. Each near atom is at its periodic image nearest the defect, so a bond may cross the cell's edge. An IAO charge is an atom's charge in our DFT code's intrinsic atomic orbitals.", "band_edges_eV": {"HSE06": {"monolayer MoS₂": {"valence": 0.0, "conduction": 2.12}, "amorphous SiO₂": {"valence": -2.71, "conduction": 4.76}}, "HISS": {"monolayer MoS₂": {"valence": 0.0, "conduction": 2.14}, "amorphous SiO₂": {"valence": -3.34, "conduction": 5.21}}, "TASK": {"monolayer MoS₂": {"valence": 0.0, "conduction": 1.76}, "amorphous SiO₂": {"valence": -2.32, "conduction": 6.17}}, "r²SCAN": {"monolayer MoS₂": {"valence": 0.0, "conduction": 1.73}, "amorphous SiO₂": {"valence": -2.07, "conduction": 4.17}}}, "reaction_energy_at_mid-gap_eV": {"exchanging atoms with F₂ molecules and O₂ molecules": {"HSE06": -2.65, "HISS": -2.98, "r²SCAN": -2.53}}, "effect on the gap of monolayer MoS₂": {"bare, it has the charge −1 across the gap, as a fixed charge or an ionised acceptor; with the passivant, it is neutral across the gap": ["HSE06", "HISS", "r²SCAN"]}, "lowest_held_charges_as_the_Fermi_level_rises_through_that_gap": {"bare": {"HSE06": ["−1"], "HISS": ["−1"], "TASK": ["−1"], "r²SCAN": ["−1"]}, "passivated": {"HSE06": ["0"], "HISS": ["0"], "r²SCAN": ["0"]}}, "charge_transition_levels_eV": {"bare": "No deep level was found.", "passivated": "No deep level was found."}, "agreement_of_the_functionals": {"all_give_the_reaction_with_the_elements_one_sign": true, "all_give_one_effect_on_the_gap": true}, "bare_at_mid-gap_in_HSE06": [{"charge": "−1", "net_spin_moment_mu_B": 0, "atoms": [{"atom": "O93", "bonds_angstrom": {"H179": 1.381, "Si60": 1.55}, "bond_angles_degrees": [133.5], "iao_charge": -0.98, "iao_charge_in_the_clean_stack": -0.85}], "new_bonds_angstrom": {"O93–H179": 1.38}, "largest_move_of_a_host_atom_angstrom": {"within 5 Å": 0.31, "beyond": 0.3}, "localised_orbitals": [{"eV": -0.39, "spin": "both", "filling": 1.0, "share_on_the_near_atoms": 0.44, "largest_shares": {"O93": 0.28, "O95": 0.04}}, {"eV": -0.35, "spin": "both", "filling": 1.0, "share_on_the_near_atoms": 0.81, "largest_shares": {"O93": 0.6}}], "included_correction_for_periodic_images_eV": 0.19}], "passivated_in_HSE06": [{"charge": "0", "net_spin_moment_mu_B": 0, "atoms": [{"atom": "F184", "bonds_angstrom": {"Si60": 1.586}, "iao_charge": -0.55}], "new_bonds_angstrom": {"Si60–F184": 1.59}, "largest_move_of_a_host_atom_angstrom": {"within 5 Å": 0.18, "beyond": 0.1}, "included_correction_for_periodic_images_eV": 0.0, "near_atoms_angstrom": {"F184": [0.0, 0.0, 0.0], "Si60": [-0.23, -1.33, 0.83], "H179": [-0.76, 1.94, -0.17], "O152": [-1.73, -1.28, 1.4], "O156": [0.93, -1.41, 1.93], "O124": [-0.07, -2.6, -0.16], "O95": [-1.37, 2.68, -0.1], "O126": [-2.98, 1.01, 1.27], "S43": [-0.75, -0.94, -3.25], "Si83": [-3.0, -0.43, 1.96], "Si87": [-2.63, 2.55, 0.91], "S15": [0.83, 1.81, -3.24], "Si56": [2.22, -1.68, 2.88], "Si75": [0.67, -3.99, 0.19], "S13": [2.42, -0.94, -3.24], "O128": [3.28, -0.5, 2.61], "O138": [-0.48, -0.55, 4.17]}}], "run_times": ["r²SCAN relaxation in our DFT code, 5 runs (182 to 183 atoms): 63 to 586 s each on 16 vCPUs (AMD EPYC, Intel Xeon).", "search of the defect's forms with the learned potential PET-MAD, 2 runs (182 atoms): 95 to 161 s each on 16 vCPUs (AMD EPYC, Intel Xeon).", "r²SCAN single point with a search for lower states in our DFT code, 2 runs (182 to 183 atoms): 199 to 253 s each on 16 vCPUs (AMD EPYC).", "r²SCAN rough single points on the proposed forms in our DFT code, 2 runs (182 atoms): 71 to 77 s each on 16 vCPUs (Intel Xeon, Intel Xeon 6975P-C).", "HSE06 relaxation in our DFT code, 4 runs (182 to 183 atoms): 396 to 2,466 s each on 16 vCPUs (AMD EPYC).", "HSE06 single point with a search for lower states in our DFT code (183 atoms): 909 s on 16 vCPUs (AMD EPYC).", "HSE06 single point with a search for lower states in our DFT code (182 atoms): 33 s on one H200.", "HSE06 relaxation in our DFT code, 4 runs (182 atoms): 15 to 126 s each on one H100.", "HISS single point with a search for lower states in our DFT code (182 atoms): 55 s on one H200.", "HISS single point with a search for lower states in our DFT code (183 atoms): 1,029 s on 16 vCPUs (AMD EPYC).", "TASK single point with a search for lower states in our DFT code, 2 runs (182 to 183 atoms): 193 to 486 s each on 16 vCPUs (AMD EPYC, Intel Xeon).", "r²SCAN relaxation in our DFT code (182 atoms): 12 s on one H100.", "r²SCAN single point with a search for lower states in our DFT code (182 atoms): 18 s on one H100.", "HSE06 single point with a search for lower states in our DFT code (182 atoms): 35 s on one H100.", "HISS single point with a search for lower states in our DFT code (182 atoms): 57 s on one H100."]}